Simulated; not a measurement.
{"formula": "CsOs2O6", "space_group": "Fd-3m", "property": "sound speeds, the Debye temperature, and rough estimates of the thermal conductivity", "method": {"name": "Christoffel's equation for sound, starting from the crystal as relaxed in BEEF-vdW", "program": "VASP 6.6.1", "run_in": "BEEF-vdW", "by_quantity": ["Debye temperature, longitudinal speed of sound, transverse speed of sound: BEEF-vdW, from the elastic constants"], "in_general": "The elastic constants, from strained cells in the ground state's own method, give the speeds and the Debye temperature. Cahill's model gives the conductivity of a glass, and Slack's formula a rough one for the crystal, with no scattering calculated and the anharmonicity guessed from Poisson's ratio. In our test on 51 measured crystals, with r²SCAN's elastic constants, Slack's was typically off by a factor of 2.6, either way. The ground state's own program gives the stresses. Our own scripts fit the elastic constants to them, and apply the published formulas."}, "values": {"longitudinal_sound_speed_of_a_polycrystal_in_km/s": 5.68, "shear_sound_speed_of_a_polycrystal_in_km/s": 3.33, "Debye_mean_of_the_sound_speeds_in_km/s": 3.68, "highest_sound_speed_in_any_direction_in_km/s": 5.81, "lowest_sound_speed_in_any_direction_in_km/s": 3.09, "acoustic_impedance_of_a_polycrystal_in_MRayl": 42.2, "Debye_temperature_from_the_elastic_constants_in_K": 443, "least_lattice_thermal_conductivity_at_300_K_by_Cahill's_model_in_W/(m_K)": 0.98, "lattice_thermal_conductivity_at_300_K_by_Slack's_formula_in_W/(m_K)": null}, "structure": {"origin_choice": 2, "cell": {"a": 10.287}, "sites": [["Cs", "8a", 0.125, 0.125, 0.125], ["Os", "16d", 0.5, 0.5, 0.5], ["O", "48f", 0.4363, 0.125, 0.125]], "relaxed_in": "BEEF-vdW", "starting_structure": "a calculated one from the Materials Project"}, "notes_on_the_results": {"notes": ["Sound, from the elastic constants by VASP's BEEF-vdW: in a polycrystal 5.68 km/s lengthwise and 3.33 in shear, from a bulk modulus of 130 GPa, a shear modulus of 82.3 GPa and a density of 7.44 g/cm³. Its acoustic impedance is 42.2 MRayl.", "The three waves' speeds in km/s are 5.49, 3.50 and 3.50 along a. Over all directions they range from 3.09 to 5.81.", "Debye temperature: 443 K, from a mean speed of 3.68 km/s, which is over the single crystal's directions and weights the slowest waves most.", "Cahill's model gives 0.98 W/(m K) at 300 K for the conductivity that its lattice would have as a glass, which is roughly the least that it could have.", "In BEEF-vdW it is a metal, whose electrons carry and scatter heat, so Slack's estimate is left out."]}, "run_times": {"this_calculation": ["The learned potential PET-OMat, finite-difference Hessian to precondition DFT's relaxation, 2 runs (18 atoms): 11 s each on 4 vCPUs (AMD EPYC).", "VASP, BEEF-vdW relaxation in a fixed cell for the elastic constants, 2 runs (18 atoms, 8×8×8 k-mesh, 4 steps): 16 to 21 min each on 32 vCPUs (AMD EPYC).", "Together these used 20 vCPU-hours."]}}